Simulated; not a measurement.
{"formula": "Sr2CeS4", "space_group": "Pbam", "property": "effective masses", "method": {"name": "r²SCAN+rVV10 without spin–orbit coupling or phonons, as the bare bands' conductivity masses, averaged over each edge's carriers at 300 K", "program": "The DFT code and BoltzTraP2 26.3.1"}, "notes": ["A carrier's mass is the harmonic mean over directions.", "The distance to the next band is the least at one k-point, among the states within 0.1 eV of the edge.", "A density-of-states mass gives the effective density of states at 300 K, and can lie under the conductivity mass where a band isn't parabolic.", "Values are capped at 50 mₑ. A heavier mass is only rough, and the interpolation's noise can make it far too light.", "Coordinates of k are in the reciprocal axes of the conventional cell.", "The remaining notes are on the crystal's structure and ground state.", "r²SCAN leaves the 4f electron of trivalent Ce at the Fermi level, which can make an insulator a metal. A partly filled 4f shell has several states in r²SCAN, and a calculation can end in one that is up to 0.1 eV per atom above the lowest.", "The gap in r²SCAN+rVV10 is typically 20 to 30% too narrow, by our tests."], "caution": "Some of these results are doubtful; see the notes after them.", "structure": {"cell": {"a": 7.352, "b": 11.97, "c": 4.243}, "sites": [["Sr", "4g", 0.0842, 0.3166, 0], ["Ce", "2b", 0, 0, 0.5], ["S", "4g", 0.2316, 0.0482, 0], ["S", "4h", 0.1358, 0.7937, 0.5]], "relaxed_in": "r²SCAN+rVV10", "starting_structure": "a calculated one from the Alexandria database"}, "values": {"electron_mass_mₑ": "over 50", "electron_masses_by_direction_mₑ": {"along c": 23, "along a": "over 50", "along b": "over 50"}, "electron_density_of_states_mass_mₑ": 34, "effective_density_of_conduction_states_at_300_K_per_cm3": 4.9e+21, "conduction_bottom_at": "zone-boundary point k = (0.5, 0.5, 0)", "distance_to_the_next_conduction_band_eV": 0.0, "hole_mass_mₑ": 2.6, "hole_masses_by_direction_mₑ": {"along b": 1.8, "along c": 3.1, "along a": 3.8}, "hole_density_of_states_mass_mₑ": 5.1, "effective_density_of_valence_states_at_300_K_per_cm3": 2.9e+20, "valence_top_at": "near k = (0.16, 0.24, 0)", "distance_to_the_next_valence_band_eV": 0.0}, "ground_state": {"method": "r²SCAN+rVV10", "program": "dft", "energy_above_hull_meV_per_atom": 22, "magnetic_order": "none"}, "notes_on_the_results": {"notes": ["The conduction band comes within 0.02 eV of its bottom at a point near k = (0.16, 0.24, 0) too.", "Electrons, whose edge lies at the zone-boundary point k = (0.5, 0.5, 0): 22.6 mₑ along c, 220 along a and 320 along b, with a harmonic mean of 58. Their band comes within 0.02 eV of that edge at a point near k = (0.16, 0.24, 0), where the gap counts as direct. Their density-of-states mass, with all bands and valleys, is 33.6 mₑ. Two bands meet at the edge, to within 5 meV.", "HSE06 puts the conduction bottom at zone-boundary point k = (0, 0, 0.5), so the electrons' masses may differ from these.", "The conduction band may be cerium's 4f, which r²SCAN misplaces.", "The remaining notes are on the crystal's structure and ground state.", "Its Ce comes out tetravalent, with no moment, which is doubtful in a compound without N, O, F or Cl: in our tests Ce was trivalent in all 30 such compounds that had a gap and a measured structure, though most of their formulas ask for that. So the real crystal, if it exists, may have moments on Ce, and then a narrower gap or none, whatever the method's usual error."], "on_the_method": {"known_error": "We have no test on bands as narrow as its electrons', whose masses depend strongly on the functional, and whose real carriers often hop as small polarons."}}, "run_times": {"this_property": ["r²SCAN+rVV10 single point with band energies, 6 runs (14 atoms, 30 k-points): from 12 s (bands at 36 k-points) to 32 s (bands at 320 k-points) on 16 vCPUs (Intel Xeon), summing to 2.1 min.", "r²SCAN+rVV10 single point with band energies (14 atoms, 30 k-points, bands at 2 k-points): 13 s on 4 vCPUs (Intel Xeon).", "BoltzTraP2, band interpolation and Boltzmann transport (14 atoms, 20 bands, 606 irreducible k-points): 19 s on 4 vCPUs (AMD EPYC).", "Together these used 37 vCPU-minutes."]}}